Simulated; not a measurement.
{"formula": "CaCO3", "space_group": "Pnma", "property": "point defect", "of": {"defect": "F on O's site", "site": ["O", "4c", 0.0972, 0.25, 0.5769]}, "method": {"name": "HSE06 supercell at one k-point, with the atoms held where r²SCAN left them after a search in PBEsol, and corrected for its size", "program": "VASP 6.6.1, with our DFT code for the band gap and the permittivities, and pydefect 0.10.1 for the correction"}, "notes": ["The study in r²SCAN has these doubts. A charge more negative than −1 would be unusual for this defect, and isn't counted. Its last electrons may be trapped on the host's atoms beside it. Whether a charge more negative than −1 is stable isn't known, since that turns on an energy that this method can't give. The hybrid ran only on its structures, so a level beside a charge of −2 isn't settled here either.", "Only the nearest neighbours are listed, so longer bonds may be left out.", "The remaining notes are on the crystal's structure and ground state.", "The gap in r²SCAN is typically 20 to 30% too narrow, by our tests."], "caution": "Some of these results are doubtful; see the notes after them.", "structure": {"cell": {"a": 5.694, "b": 4.956, "c": 7.945}, "sites": [["Ca", "4c", 0.2404, 0.25, 0.0848], ["C", "4c", 0.0866, 0.25, 0.7377], ["O", "4c", 0.0972, 0.25, 0.5769], ["O", "8d", 0.0884, 0.0258, 0.8195]], "relaxed_in": "r²SCAN", "starting_structure": "a measured one from the Crystallography Open Database"}, "values": {"host_band_gap_eV": 6.22, "stable_charges": [1, -1], "further_charges_may_be_stable": true, "transition_levels": [{"charges": "+1/-1", "above_valence_band_eV": 3.32, "below_conduction_band_eV": 2.9}]}, "ground_state": {"method": "r²SCAN", "program": "our DFT code", "energy_above_hull_meV_per_atom": 0, "magnetic_order": "none"}, "notes_on_the_results": {"notes": ["Charges from +1 to −3 were calculated, in a supercell of 80 atoms whose images lie 9.9 Å apart. There, at one mean-value k-point, away from Γ, VASP relaxed 19 defect structures with PBEsol, and then, with r²SCAN, the best at each charge that the defect held. A relaxation stops, often at its first step in the second functional, once it is predicted to gain under 4 meV more in the first or 8 meV in the second, and that gain is counted. One that runs out of steps may have up to 50 meV left. The size correction (after Kumagai and Oba) uses a static permittivity of 6.9 to 12.1 by axis. Of two sites it is on the one that is lowest at a charge of +1, by 0.04 eV in PBEsol. Its other charges were started only there, and on another site its levels may differ.", "VASP then ran HSE06 on five of the defect's structures and on the perfect cell, with the atoms held. Those are the states that were stable in r²SCAN or might become so, and the hybrid hasn't tested any other charge. The valence-band top is the perfect cell's highest level, moved by r²SCAN's step from its k-point to the true top, and the gap of 6.2 eV is HSE06's by our DFT code.", "As the Fermi level rises through the gap, the defect's charge seems to go from +1 to −1, then −2. (+1/−1) lies 3.32 eV above the valence-band top and 2.90 eV below the conduction-band bottom. It takes more than one electron at once (negative U), and there the charge 0 lies 0.58 eV higher. (−1/−2) isn't settled, and came out 6.06 eV above the valence-band top and 0.16 eV below the conduction-band bottom.", "Counting from the valence-band top, the study from r²SCAN's energies, in the same gap, has (+1/−1) at 3.23 eV; (−1/−2) at 5.86 eV. Not all of that study's levels are settled.", "At a charge of +1, it has 1 C at 1.43 Å, where O had 1 C at 1.28 Å. At a charge of −1, it has 2 Ca at 2.20 to 2.46 Å, 1 C at 2.27 Å and 1 O at 2.68 Å, where O had 1 C at 1.28 Å, 1 O at 2.23 Å and 1 Ca at 2.65 Å, and lies 0.5 Å off the site, and one C atom has moved 0.8 Å away from the defect's site. At a charge of −2, with one unpaired electron and 57% of the atoms' spin on one C, it has 2 Ca at 2.15 to 2.42 Å and 1 C at 2.49 Å, where O had 1 C at 1.28 Å, and lies 0.7 Å off the site, and one C atom has moved 0.8 Å away from the defect's site.", "That near the conduction-band bottom, and at so high a charge, (−1/−2) may not lie in the gap at all, given the error of the correction for the cell's size.", "HSE06 often makes so wide a gap too narrow, by a few tenths of an eV or, in the widest, by over 2 eV, so levels may lie further from one edge or both than is given, and one just inside the true gap may be missed."], "on_the_method": {"known_error": "Twenty donors' levels were 0.13 eV from measured ones on average, but the eight deeper than 0.1 eV were 0.3 off and the worst 1.2."}}, "run_times": {"this_property": ["Our DFT code, r²SCAN single point (20 atoms, 54 k-points): 15 s on 4 vCPUs (Intel Xeon).", "Our DFT code, HSE06 single point with band energies (20 atoms, 24 k-points, bands at 1 k-point): 47 s on 16 vCPUs (Intel Xeon).", "Our DFT code, r²SCAN single point with band energies (20 atoms, 90 k-points, bands at 4 k-points): 27 s on 4 vCPUs (Intel Xeon).", "Our DFT code, r²SCAN DFPT Γ-point phonons, permittivity and Born charges with their ground state (20 atoms, 54 k-points, further k-points of its own for the field's response): 48 s on 16 vCPUs (Intel Xeon).", "pydefect, finite-size charge corrections, 24 runs: 2 to 3 s each on 4 vCPUs, summing to 54 s.", "Its runs, timed or not, include those on the perfect crystal, and the semilocal search for the defect's structures."]}}